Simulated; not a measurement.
{"formula": "C6H7O3F", "space_group": "P1", "property": "effective masses", "method": {"name": "r²SCAN+rVV10 without spin–orbit coupling or phonons, as the bare bands' conductivity masses, averaged over each edge's carriers at 300 K", "program": "The DFT code and BoltzTraP2 26.3.1"}, "notes": ["A carrier's mass is the harmonic mean over directions.", "The distance to the next band is the least at one k-point, among the states within 0.1 eV of the edge.", "Coordinates of k are in the reciprocal axes of the conventional cell.", "The remaining notes are on the crystal's structure and ground state.", "In a crystal of molecules, the gap in r²SCAN+rVV10 was typically 35 to 45% narrower than by G₀W₀ in our tests."], "caution": "Some of these results are doubtful; see the notes after them.", "structure": {"cell": {"a": 5.076, "b": 5.162, "c": 5.999, "alpha": 68.4, "beta": 67.31, "gamma": 80.18}, "sites": [["C", "1a", 0, 0, 0], ["C", "1a", 0.0142, 0.7435, 0.4496], ["C", "1a", 0.2615, 0.1409, 0.7739], ["C", "1a", 0.3267, 0.753, 0.2686], ["C", "1a", 0.3555, 0.7049, 0.0188], ["C", "1a", 0.9917, 0.0282, 0.2497], ["H", "1a", 0.2393, 0.1719, 0.5919], ["H", "1a", 0.3109, 0.3346, 0.7804], ["H", "1a", 0.4682, 0.5106, -0.0005], ["H", "1a", 0.4998, 0.6604, 0.3406], ["H", "1a", 0.7993, 0.056, 0.9653], ["H", "1a", 0.8514, 0.1949, 0.3066], ["H", "1a", 0.9987, 0.7697, 0.626], ["O", "1a", 0.0769, 0.7118, 0.0155], ["O", "1a", 0.2899, 0.0542, 0.2198], ["O", "1a", 0.4895, 0.9345, 0.8027], ["F", "1a", 0.8423, 0.5253, 0.5167]], "relaxed_in": "r²SCAN+rVV10", "starting_structure": "a measured one from the Crystallography Open Database"}, "values": {"electron_mass_mₑ": 2.0, "electron_masses_by_direction_mₑ": {"at 13° from [1−1−1]": 1.2, "at 8° from [1−11]": 1.8, "at 22° from [11−1]": 6.6}, "electron_density_of_states_mass_mₑ": 3.2, "effective_density_of_conduction_states_at_300_K_per_cm3": 1.5e+20, "conduction_bottom_at": "zone-boundary point k = (0.5, 0.5, 0)", "distance_to_the_next_conduction_band_eV": 0.98, "hole_mass_mₑ": 10, "hole_masses_by_direction_mₑ": {"at 17° from c": 6.5, "at 16° from the normal to the ac plane": 10, "at 14° from a": 25}, "hole_density_of_states_mass_mₑ": 12, "effective_density_of_valence_states_at_300_K_per_cm3": 1.1e+21, "valence_top_at": "zone-boundary point k = (0.5, 0.5, 0.5)", "distance_to_the_next_valence_band_eV": 0.38}, "ground_state": {"method": "r²SCAN+rVV10", "program": "dft", "energy_above_hull_meV_per_atom": 404, "magnetic_order": "none"}, "notes_on_the_results": {"notes": ["The remaining notes are on the crystal's structure and ground state.", "Its volume ends 6% smaller than in the measured structure from which it began. The calculation leaves out thermal and zero-point expansion.", "Another structure of this formula, a measured one (COD 7152128) in space group P2_12_12_1, made of separate C₆H₇O₃F molecules whose atoms are bonded differently, lies 29 meV per atom below the crystal."], "on_the_method": {"known_error": "We have no test on crystals of molecules or on bands as narrow as its holes', whose masses depend strongly on the functional, and whose real carriers often hop as small polarons."}}, "run_times": {"this_property": ["r²SCAN+rVV10 single point with band energies, 5 runs (17 atoms, 72 k-points): from 7 s to 17 s (both of those: bands at 320 k-points) on 16 vCPUs, summing to 63 s.", "r²SCAN+rVV10 single point with band energies (17 atoms, 72 k-points, bands at 2 k-points): 11 s on 4 vCPUs (Intel Xeon).", "BoltzTraP2, band interpolation and Boltzmann transport (17 atoms, 3 bands, 724 irreducible k-points): 12 s on 4 vCPUs (Intel Xeon).", "Together these used 18 vCPU-minutes."]}}